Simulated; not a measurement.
{"formula": "CrRh2Ir", "space_group": "Amm2", "property": "orbital make-up of the electronic states", "method": {"name": "r²SCAN, with Löwdin's projections of the states", "program": "our DFT code", "known_error": "In our tests on 61 crystals, our DFT code and VASP agreed within 0.05 eV on a centre and 1 point on a share nine times in ten, but another choice of orbitals often changes a share by 10 to 60% of itself, and typically moves a centre by 0.1 eV, or by 0.3 for an early metal's d and 0.7 for a metal's p."}, "notes": ["Our DFT code projects the states on free atoms' orbitals, made orthogonal by Löwdin's method, and our own script averages over energy, so counts and shares are approximate.", "A shell's centre is the mean energy of the middle 80% of its filled states, over all its element's atoms, and its marks are the means around their 10% and 90% points. Its count includes its share of the bonds, so a formally empty shell has one too.", "Energies are from the Fermi level, and states are counted down to −12 eV, or −17 for Cr 3d. A shell may have gaps between its marks, so its centre is a mean and needn't be a level. Weight in a distant band can pull a mark far out, and the centre too.", "Densities of states are of both spins, and are converged to about 5%, except beside narrow peaks and in dips. Those at the Fermi level are averaged over about 0.1 eV, so beside a steep edge they take in its tail.", "The rest of the states lies in shells that aren't named, such as most elements' outer s, or in no orbital, as between the atoms. Most metals' empty p shells aren't projected on, so their neighbours' counts and shares take in part of that weight.", "These states are calculated without spin–orbit coupling, which would split Ir 5d.", "The remaining notes are on the crystal's structure and ground state.", "r²SCAN puts the magnetic metals Cr, Fe and Co too low in energy beside many of their compounds, so one that has been made can seem unstable, most of all where that element is among its competing phases.", "r²SCAN can give a metal moments that are too large, or that the real one lacks, and can choose the wrong order."], "caution": "The crystal's structure or ground state is in some doubt; see the notes after the results.", "values": {"filled_shells": {"Cr 3d": {"electrons_per_atom": 4.9, "centre_eV": -2.45, "lower_mark_eV": -5.3, "upper_mark_eV": -0.6}, "Rh 4d": {"electrons_per_atom": 8.2, "centre_eV": -3.29, "lower_mark_eV": -5.7, "upper_mark_eV": -0.9}, "Ir 5d": {"electrons_per_atom": 7.8, "centre_eV": -3.69, "lower_mark_eV": -6.0, "upper_mark_eV": -1.0}}, "states_at_the_fermi_level_per_eV_per_atom": 0.94, "mean_states_per_eV_per_atom_in_ranges_from_the_fermi_level": {"−1.5 to 0 eV": 1.03, "−0.3 to 0 eV": 0.91, "0 to 0.3 eV": 1.04, "0 to 1.5 eV": 0.96}, "shares_at_the_fermi_level_percent": {"Rh 4d": 45, "Cr 3d": 29, "Ir 5d": 20, "the rest": 6}, "states_at_the_fermi_level_per_eV_per_atom_of_its_element": {"Cr 3d": 1.07, "Rh 4d": 0.85, "Ir 5d": 0.75}}, "structure": {"cell": {"a": 4.301, "b": 5.407, "c": 9.337}, "sites": [["Cr", "2a", 0, 0, 0], ["Cr", "2b", 0.5, 0, 0.3325], ["Rh", "2a", 0, 0, 0.4978], ["Rh", "2b", 0.5, 0, 0.8339], ["Rh", "4d", 0, 0.248, 0.2506], ["Ir", "4e", 0.5, 0.2478, 0.0819]], "relaxed_in": "r²SCAN", "starting_structure": "a calculated one from the Open Quantum Materials Database"}, "ground_state": {"method": "r²SCAN", "program": "our DFT code", "energy_above_hull_meV_per_atom": 27, "magnetic_order": "antiferromagnetic"}, "notes_on_the_results": {"notes": ["Within 1.5 eV of the Fermi level the density of states, per eV and atom and averaged over about 0.1 eV, is highest (1.40) at −1.15 eV. Within 1.5 eV of the Fermi level it is lowest (0.36) at +1.35 eV.", "The remaining notes are on the crystal's structure and ground state.", "In its magnetic order, a distortion shifts atoms by up to 0.02 Å, which is averaged out in the structure that is given."]}, "run_times": {"this_property": ["Our DFT code, r²SCAN single point with density of states (16 atoms, 256 k-points, 1,568-point k-mesh for the density of states, spin-polarised): 6.3 min on 16 vCPUs (AMD EPYC)."]}}